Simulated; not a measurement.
{"formula": "Hg2CdZnS4", "space_group": "I-42m", "property": "point defect", "of": {"defect": "Li on Zn's site"}, "method": {"name": "HSE06 supercell at one k-point, with the atoms held where r²SCAN left them after a search in PBEsol, and corrected for its size", "program": "VASP 6.6.1, with our DFT code for the band gap and the permittivities, and pydefect 0.10.1 for the correction"}, "notes": ["Charges from +1 to −1 were calculated, in a supercell of 48 atoms whose images lie 10.8 Å apart. There, at one mean-value k-point, away from Γ, VASP relaxed ten defect structures with PBEsol, and then, with r²SCAN, the best at each charge that the defect held. A relaxation stops, often at its first step in the second functional, once it is predicted to gain under 4 meV more in the first or 8 meV in the second, and that gain is counted. One that runs out of steps may have up to 50 meV left. The size correction (after Kumagai and Oba) uses a static permittivity of 12.9 to 16.5 by axis.", "This Li has no valence electron left to give once the defect's charge is −1, so at +1 the further holes are on the host's atoms. Only the nearest neighbours are listed, so longer bonds may be left out."], "caution": "The crystal's structure or ground state is in some doubt; see the notes after the results.", "structure": {"cell": {"a": 5.783, "c": 11.514}, "sites": [["Hg", "4d", 0, 0.5, 0.25], ["Cd", "2a", 0, 0, 0], ["Zn", "2b", 0, 0, 0.5], ["S", "8i", 0.2349, 0.2349, 0.3835]], "relaxed_in": "r²SCAN", "starting_structure": "a calculated one from the Alexandria database"}, "values": {"host_band_gap_eV": 1.37, "stable_charges": [1, -1], "transition_levels": [{"charges": "+1/-1", "above_valence_band_eV": 0.42, "below_conduction_band_eV": 0.94}]}, "ground_state": {"method": "r²SCAN", "program": "our DFT code", "energy_above_hull_meV_per_atom": 24, "magnetic_order": "none"}, "repeats": [{"of": "the study of a defect in HSE06", "report": ["Our DFT code repeated one HSE06 run for each charge that counts, on the structure that was picked from VASP's runs, with its own PAW files. Counting from the valence-band top, it has (+1/−1) at 0.41 eV (0.42 eV). VASP's values are in brackets. The gap, the step from the supercell's k-point to the true valence-band top and the permittivity weren't repeated. Our DFT code's orbitals weren't examined, so VASP's runs decide which states count."], "run_times": {"this_calculation": ["Our DFT code, HSE06 single point, 3 runs (48 atoms, 1 k-point): from 39 s (charged cell) to 57 s on 16 vCPUs (AMD EPYC), summing to 2.3 min.", "pydefect, finite-size charge corrections, 2 runs: 2 s each on 4 vCPUs (AMD EPYC).", "Our DFT code, r²SCAN single point with band energies (8 atoms, 5×5×5 k-mesh, bands at 26 k-points): 11 s on 4 vCPUs (AMD EPYC).", "Together these used 38 vCPU-minutes."]}}], "notes_on_the_results": {"notes": ["VASP then ran HSE06 on two of the defect's structures and on the perfect cell, with the atoms held. Those are the states that were stable in r²SCAN or might become so, and the hybrid hasn't tested any other charge. The valence-band top is the perfect cell's highest level, moved by r²SCAN's step from its k-point to the true top, and the gap of 1.4 eV is HSE06's by our DFT code. These values leave out spin–orbit coupling, which hardly changes the ground state's gap.", "As the Fermi level rises through the gap, the defect's charge goes from +1 to −1. (+1/−1) lies 0.42 eV above the valence-band top and 0.94 eV below the conduction-band bottom. It takes more than one electron at once (negative U), and there the charge 0 lies 0.39 eV higher by a hydrogen-like estimate.", "Counting from the valence-band top, the study from r²SCAN's energies, in the same gap, has (+1/−1) at 0.31 eV.", "At a charge of −1, it has 4 S at 2.39 Å, where Zn had 4 S at 2.34 Å. At a charge of +1, it has 4 S at 2.28 to 2.39 Å, where Zn had 4 S at 2.34 Å, and lies 0.5 Å off the site, and 2 S atoms have moved 0.9 Å off their sites, and two S have formed a bond of 2.10 Å.", "The remaining notes are on the crystal's structure and ground state.", "Without spin–orbit coupling, a narrow gap in r²SCAN of a compound of Sb, Te, Hg or Tl can be too wide as well as too narrow."], "on_the_method": {"known_error": "Only two deep acceptors' levels were checked, which were 0.06 and 0.13 eV deeper than measured."}}, "run_times": {"this_property": ["Our DFT code, HSE06 single point (8 atoms, 75 k-points): 32 s on 16 vCPUs (AMD EPYC).", "Our DFT code, r²SCAN single point with band energies (8 atoms, 5×5×5 k-mesh, bands at 4 k-points): 8 s on 4 vCPUs (AMD EPYC).", "Our DFT code, r²SCAN DFPT Γ-point phonons, permittivity and Born charges with their ground state (8 atoms, 200 k-points, further k-points of its own for the field's response): 52 s on 16 vCPUs (AMD EPYC).", "pydefect, finite-size charge corrections, 11 runs: 2 to 4 s each on 4 vCPUs (AMD EPYC), summing to 35 s.", "Its runs, timed or not, include those on the perfect crystal, and the semilocal search for the defect's structures."]}}